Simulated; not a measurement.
{"formula": "Rh2HfGa", "space_group": "Fm-3m", "property": "orbital make-up of the electronic states", "method": {"name": "r²SCAN, with Löwdin's projections of the states", "program": "our DFT code", "known_error": "In our tests on 61 crystals, our DFT code and VASP agreed within 0.05 eV on a centre and 1 point on a share nine times in ten, but another choice of orbitals often changes a share by 10 to 60% of itself, and typically moves a centre by 0.1 eV, or by 0.3 for an early metal's d and 0.7 for a metal's p."}, "notes": ["Our DFT code projects the states on free atoms' orbitals, made orthogonal by Löwdin's method, and our own script averages over energy, so counts and shares are approximate.", "A shell's centre is the mean energy of the middle 80% of its filled states, over all its element's atoms, and its marks are the means around their 10% and 90% points. Its count includes its share of the bonds, so a formally empty shell has one too.", "Energies are from the Fermi level, and states are counted down to −12 eV, or −17 for Hf 5d, Ga 4s and Ga 4p. A shell may have gaps between its marks, so its centre is a mean and needn't be a level. Weight in a distant band can pull a mark far out, and the centre too.", "Densities of states are of both spins, and are converged to about 5%, except beside narrow peaks and in dips. Those at the Fermi level are averaged over about 0.1 eV, so beside a steep edge they take in its tail.", "The rest of the states lies in shells that aren't named, such as most elements' outer s, or in no orbital, as between the atoms. Most metals' empty p shells aren't projected on, so their neighbours' counts and shares take in part of that weight.", "These states are calculated without spin–orbit coupling, which would split Hf 5d."], "caution": "The crystal's structure or ground state is in some doubt; see the notes after the results.", "values": {"filled_shells": {"Rh 4d": {"electrons_per_atom": 8.3, "centre_eV": -3.36, "lower_mark_eV": -5.1, "upper_mark_eV": -1.8}, "Hf 5d": {"electrons_per_atom": 2.8, "centre_eV": -3.68, "lower_mark_eV": -6.6, "upper_mark_eV": -1.2}, "Ga 4s": {"electrons_per_atom": 1.1, "centre_eV": -7.78, "lower_mark_eV": -9.2, "upper_mark_eV": -2.5}, "Ga 4p": {"electrons_per_atom": 2.3, "centre_eV": -4.07, "lower_mark_eV": -6.1, "upper_mark_eV": -1.1}}, "states_at_the_fermi_level_per_eV_per_atom": 0.69, "mean_states_per_eV_per_atom_in_ranges_from_the_fermi_level": {"−1.5 to 0 eV": 0.27, "−0.3 to 0 eV": 0.59, "0 to 0.3 eV": 0.72, "0 to 1.5 eV": 0.56}, "shares_at_the_fermi_level_percent": {"Rh 4d": 58, "Hf 5d": 16, "Ga 4p": 16, "Ga 4s": 1, "the rest": 8}, "states_at_the_fermi_level_per_eV_per_atom_of_its_element": {"Rh 4d": 0.81, "Hf 5d": 0.46, "Ga 4s": 0.026, "Ga 4p": 0.45}}, "structure": {"cell": {"a": 6.26}, "sites": [["Rh", "8c", 0.25, 0.25, 0.25], ["Hf", "4a", 0, 0, 0], ["Ga", "4b", 0.5, 0.5, 0.5]], "relaxed_in": "r²SCAN", "starting_structure": "a calculated one from the Materials Project"}, "ground_state": {"method": "r²SCAN", "program": "our DFT code", "energy_above_hull_meV_per_atom": 39, "magnetic_order": "ferromagnetic", "kind_of_order_is_decided_in_this_method": false}, "notes_on_the_results": {"notes": ["Within 1.5 eV of the Fermi level the density of states, per eV and atom and averaged over about 0.1 eV, is highest (0.77) at +0.25 eV. It stays above half of that from −0.28 to +1.33 eV. Within 1.5 eV of the Fermi level it is lowest (0.068) at −0.85 eV.", "The remaining notes are on the crystal's structure and ground state.", "The crystal lies 39 meV per atom above another structure of this formula, one from OQMD in space group I4/mmm.", "The magnetic order is undecided, since the lowest states are too close to rank with confidence. DFT often gives a metal weak moments that the real one lacks, so this one's may not be real.", "Spin–orbit coupling takes the ground state's largest spin moment from 0.18 to 0.04 μB."]}, "run_times": {"this_property": ["Our DFT code, r²SCAN single point with density of states (4 atoms, 10×10×10 k-mesh, 18×18×18 k-mesh for the density of states, spin-polarised): 60 s on 4 vCPUs (Intel Xeon)."]}}